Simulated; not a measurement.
{"formula": "Y3RuGa", "space_group": "Fmmm", "property": "orbital make-up of the electronic states", "method": {"name": "r²SCAN, with Löwdin's projections of the states", "program": "our DFT code", "known_error": "In our tests on 61 crystals, our DFT code and VASP agreed within 0.05 eV on a centre and 1 point on a share nine times in ten, but another choice of orbitals often changes a share by 10 to 60% of itself, and typically moves a centre by 0.1 eV, or by 0.3 for an early metal's d and 0.7 for a metal's p."}, "notes": ["Our DFT code projects the states on free atoms' orbitals, made orthogonal by Löwdin's method, and our own script averages over energy, so counts and shares are approximate.", "A shell's centre is the mean energy of the middle 80% of its filled states, over all its element's atoms, and its marks are the means around their 10% and 90% points. Its count includes its share of the bonds, so a formally empty shell has one too.", "Energies are from the Fermi level, and states are counted down to −12 eV, or −17 for Y 4d, Ga 4s and Ga 4p. A shell may have gaps between its marks, so its centre is a mean and needn't be a level. Weight in a distant band can pull a mark far out, and the centre too.", "Densities of states are of both spins, and are converged to about 5%, except beside narrow peaks and in dips. Those at the Fermi level are averaged over about 0.1 eV, so beside a steep edge they take in its tail.", "The rest of the states lies in shells that aren't named, such as most elements' outer s, or in no orbital, as between the atoms. Most metals' empty p shells aren't projected on, so their neighbours' counts and shares take in part of that weight.", "The d shell of Y is wide enough to take in part of the neighbours' states, so its weight in the filled states and at the Fermi level can be too high."], "structure": {"cell": {"a": 6.437, "b": 9.391, "c": 15.757}, "sites": [["Y", "8i", 0, 0, 0.1957], ["Y", "16m", 0, 0.186, 0.3944], ["Ru", "8f", 0.25, 0.25, 0.25], ["Ga", "8g", 0.1912, 0, 0]], "relaxed_in": "r²SCAN", "starting_structure": "a calculated one from the Alexandria database"}, "values": {"filled_shells": {"Y 4d": {"electrons_per_atom": 2.0, "centre_eV": -1.82, "lower_mark_eV": -3.7, "upper_mark_eV": -0.4}, "Ru 4d": {"electrons_per_atom": 7.5, "centre_eV": -1.99, "lower_mark_eV": -2.8, "upper_mark_eV": -1.0}, "Ga 4s": {"electrons_per_atom": 1.2, "centre_eV": -6.42, "lower_mark_eV": -7.8, "upper_mark_eV": -3.4}, "Ga 4p": {"electrons_per_atom": 2.5, "centre_eV": -2.05, "lower_mark_eV": -4.9, "upper_mark_eV": -0.5}}, "states_at_the_fermi_level_per_eV_per_atom": 0.49, "mean_states_per_eV_per_atom_in_ranges_from_the_fermi_level": {"−1.5 to 0 eV": 0.77, "−0.3 to 0 eV": 0.61, "0 to 0.3 eV": 0.58, "0 to 1.5 eV": 0.83}, "shares_at_the_fermi_level_percent": {"Y 4d": 65, "Ga 4p": 11, "Ru 4d": 10, "Ga 4s": 1, "the rest": 14}, "states_at_the_fermi_level_per_eV_per_atom_of_its_element": {"Y 4d": 0.53, "Ru 4d": 0.24, "Ga 4s": 0.021, "Ga 4p": 0.26}}, "ground_state": {"method": "r²SCAN", "program": "our DFT code", "energy_above_hull_meV_per_atom": 46, "magnetic_order": "none"}, "notes_on_the_results": {"notes": ["Within 1.5 eV of the Fermi level the density of states, per eV and atom and averaged over about 0.1 eV, is highest (1.22) at −1.40 eV. Within 1.5 eV of the Fermi level it is lowest (0.49) at +0.05 eV."]}, "run_times": {"this_property": ["Our DFT code, r²SCAN single point with density of states (10 atoms, 7×7×7 k-mesh, 13×13×13 k-mesh for the density of states): 36 s on 16 vCPUs (AMD EPYC)."]}}